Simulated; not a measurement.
{"formula": "Rb3Na2LiI6", "space_group": "C2/m", "property": "relaxed structure and formation energy", "method": {"name": "r²SCAN+rVV10", "program": "our DFT code"}, "notes": ["A learned potential took the relaxation's first steps, and DFT finished it. No distortion of lower symmetry was looked for, except any that an order of spins or orbitals brings, so the crystal may be unstable against one.", "The values with spin–orbit coupling rest on a further run, with no atom moved. All the others leave it out. In our tests on six compounds, our DFT code and VASP differed by 0.01 eV per atom on average in the coupling's effect on the formation energy.", "The hull is built from a list of measured and predicted phases of these elements, in the same method. Most of those were relaxed by a learned potential and then loosely by DFT, which in a few left the potential's cell as it was.", "A label such as Rb1 counts that element's sites, in the structure's order.", "The formation energy is relative to bcc Rb, bcc Na, bcc Li and solid I₂.", "Our list of phases has no other structure of this formula, so none was compared.", "The gap of a halide in r²SCAN+rVV10 is typically 25 to 35% too narrow, by our tests.", "With spin–orbit coupling a gap in r²SCAN+rVV10 is usually too narrow, so it needn't be nearer the real one than the gap without."], "values": {"formation_energy_eV_per_atom": -1.543, "energy_above_hull_meV_per_atom": 37, "cohesive_energy_eV_per_atom": 2.8, "band_gap_eV": 4.3, "gap_is_direct": true, "least_direct_gap_eV": 4.3, "density_g_per_cm3": 3.81, "volume_Å3_per_atom": 38.93, "magnetic_order": "none", "formation_energy_with_spin_orbit_eV_per_atom": -1.529, "band_gap_with_spin_orbit_eV": 3.98, "least_direct_gap_with_spin_orbit_eV": 3.98, "dimensions_of_bonding": 3, "is_polar": false, "nearest_neighbours_Å": {"Li–I": 3.11, "Na–I": 3.22, "Rb–I": 3.57}, "neighbours": {"Rb1": "6 I (2 at 3.58 and 4 at 3.63 Å) [RbI₆ octahedron, angles 81 to 99°]", "Rb2": "6 I (2 at 3.57, 3 at 3.58 and 1 at 3.63 Å) [RbI₆ octahedron, angles 79 to 100°]", "Na": "6 I at 3.22 to 3.26 Å [NaI₆ octahedron, angles 84 to 96°]", "Li": "6 I (2 at 3.11 and 4 at 3.17 Å) [LiI₆ octahedron, angles 84 to 96°]", "I1": "1 Li at 3.11 Å, 2 Na at 3.23 Å and 3 Rb (2 at 3.58 and 1 at 3.63 Å)", "I2": "3 Na (2 at 3.24 and 1 at 3.26 Å) and 3 Rb (2 at 3.57 and 1 at 3.58 Å)", "I3": "2 Li at 3.17 Å, 1 Na at 3.22 Å and 3 Rb (1 at 3.58 and 2 at 3.63 Å)"}, "lowest_mixture_of_other_formulas": [{"formula": "Rb2LiI3", "space_group": "Pnma", "share_of_atoms": 0.5, "formation_energy_eV_per_atom": -1.609, "structure_is_from": "Alexandria"}, {"formula": "NaI", "space_group": "Fm-3m", "share_of_atoms": 0.333, "formation_energy_eV_per_atom": -1.472, "structure_is_from": "the Materials Project"}, {"formula": "RbI", "space_group": "Fm-3m", "share_of_atoms": 0.167, "formation_energy_eV_per_atom": -1.71, "structure_is_from": "the Materials Project"}], "energy_above_that_mixture_meV_per_atom": 37}, "structure": {"cell": {"a": 21.087, "b": 4.726, "c": 9.74, "beta": 105.74}, "sites": [["Rb", "2a", 0, 0, 0], ["Rb", "4i", 0.3309, 0, 0.6656], ["Na", "4i", 0.3357, 0, 0.1696], ["Li", "2c", 0, 0, 0.5], ["I", "4i", 0.153, 0, 0.5986], ["I", "4i", 0.1752, 0, 0.0634], ["I", "4i", 0.4944, 0, 0.2798]], "relaxed_in": "r²SCAN+rVV10", "before_relaxation": {"source": "a calculated one from the Alexandria database", "space_group": "C2/m", "cell": {"a": 21.457, "b": 4.837, "c": 9.914, "beta": 105.53}, "sites": [["Rb", "2a", 0, 0, 0], ["Rb", "4i", 0.3309, 0, 0.6665], ["Na", "4i", 0.3359, 0, 0.1699], ["Li", "2c", 0, 0, 0.5], ["I", "4i", 0.1519, 0, 0.5964], ["I", "4i", 0.175, 0, 0.0636], ["I", "4i", 0.4944, 0, 0.2807]]}}, "notes_on_the_results": {"notes": ["Through its 6 I, Na shares edges with 4 Na and 2 Li. Through its 6 I, Li shares edges with 4 Na and 2 Li. That count leaves out Rb.", "No moments survive from a start with parallel spins.", "The band gap is direct, at Γ."], "on_the_method": {"known_error": "On compounds with a large volume per atom in our tests, it missed measured formation enthalpies by 0.06 eV per atom and volumes by 1.7% on average. Its competing phases and elements may have used any of our builds. Put on one zero, their energies agreed within 0.13 meV per atom in nine of ten, but about one magnetic run in fifty ended in another state."}}, "run_times": {"relaxation_and_ground_state": ["The learned potential PET-MAD, first guess at the structure, which DFT may not use (12 atoms): 15 s on 4 vCPUs (Intel Xeon).", "Our DFT code, r²SCAN+rVV10 single point, 2 runs (12 atoms): 8 s (15 k-points) and 21 s (24 k-points, spin-polarised) on 4 vCPUs (Intel Xeon).", "Our DFT code, r²SCAN+rVV10 relaxation, 2 runs (12 atoms): 9 s (24 k-points, 5 steps) and 14 s (96 k-points, 2 steps) on 16 vCPUs (Intel Xeon).", "Our DFT code, r²SCAN+rVV10 single point with band energies (12 atoms, 24 k-points, bands at 74 k-points): 17 s on 16 vCPUs (Intel Xeon).", "Our DFT code, r²SCAN+rVV10 single point with band energies (12 atoms, 24 k-points, bands at 5 k-points): 13 s on 4 vCPUs (Intel Xeon).", "Our DFT code, r²SCAN+rVV10+SOC single point with band energies, 2 runs (12 atoms, 15 k-points): 12 s (with a search for the band edges over many further k-points) and 18 s (bands at 11 k-points) on 16 vCPUs (Intel Xeon).", "Together these used 22 vCPU-minutes."]}}